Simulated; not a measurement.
{"step": "Ir(CH2CHCH2)(CO)3* → Ir(CH2CCH2)(CO)3* + H*", "covered_by": "CO*, 14 in the cell, or 7.7 a nm²", "face": "Ir(211)", "about": "Part of a network of reactions for the thermal atomic layer deposition of Ir on itself. The slab was cut from the crystal at rev-vdW-DF2's lattice (a = 3.859 Å), and is 8.5 Å thick, with its lowest 50% of atoms held. It has (111) terraces three atoms wide, between (100) steps. In rev-vdW-DF2's tests of this slab with Cl, CO and an adatom, a finer k-mesh than the energies' moved an energy of adsorption by up to 0.008 eV (0.4%), a wider cell (where the site was the same) by 0.009 eV (0.5%), and more held layers by 0.02 eV (1.2%), where the percentages are of those energies' mean size.", "method": "Plane-wave PAW DFT in our DFT code. rev-vdW-DF2 made the structures and vibrations, from starts that learned potentials proposed, and r²SCAN+rVV10, optB88-vdW and RPBE are single points on those structures. optB88-vdW is close kin to rev-vdW-DF2, so their agreement shows little. RPBE has no dispersion, so it binds large fragments too weakly, to the slab and to each other. A star marks what is adsorbed. Energies are electronic, with no zero-point energy unless they say so. PET-MAD ran with D3 dispersion. The slab is Ir120, with its lowest 60 atoms held, in a cell of 1.82 nm² by 27.5 Å, with a dipole correction. Its k-mesh is 2×2 shifted for structures and 2×2 shifted for energies, which are extrapolated from a Gaussian smearing of 0.2 eV. Each energy had a search for lower electronic states. rev-vdW-DF2's also tested for a magnet, and the other methods have spin only where it found one. In a bond or a structure the slab's atoms are marked (s) and the layer's (l), and z is from the slab's highest atom under the layer alone. Atoms count as bonded within 1.22 times the sum of their covalent radii plus 0.1 Å, and hollows of different stacking aren't told apart. Wavenumbers are with the slab held still, so by the reduced mass the stretch of a bond to one of its atoms is too low, by up to about half where that atom is much the lighter. The layer is held still too, so the stretch of a heavy atom's bond to one of its light atoms can be several times too low. The layer's copies are spectators, and whatever the equation names is added to them. Every structure has that same count, which stay whole on the slab but are arranged anew, and its energy is taken against the layer alone, as its own search arranged it, which needn't be the lowest way. What is added can squeeze the spectators into the rest of a small cell, which can cost more than on a wide face at this coverage. Only a metal atom that is added, bare or in a complex, may bond to spectators, and not if one of its ligands is their like. Any other bond to one counts as another species, and so as another step. Whether such a layer would form, or last at a process's temperature, isn't tested here. Each reactant and product is at its lowest found, in a cell of its own with the whole layer. But Ir(CH2CHCH2)(CO)3* was sought by landing the free molecule, so a lower form may lie behind a barrier. A path may pass through such a form, and the values still count from the given one.", "the_layer_alone_in_rev-vdW-DF2": {"copies_by_their_bonds": {"C to 1 Ir": 14}}, "search": "The learned potential PET-MAD began 18 scans and 40 guesses with the bonds half made, tried tops in 64 further arrangements of the spectators, and refined the lowest. DFT tried 3 of its lowest paths, and a lower one may exist. Moves between sites, of the spectators too, are taken to be faster than the step.", "known_errors": ["Against 15 barriers of small molecules on Ru, Rh, Ir and NiAl, derived from measurements (three are those of functionals that match molecular beams, one of them RPBE), the mean absolute error was 0.41 eV (46% of the mean size) in rev-vdW-DF2, 0.50 (55%) in r²SCAN+rVV10, 0.35 (39%) in optB88-vdW and 0.16 (18%) in RPBE. On average rev-vdW-DF2 put the 7 from the gas 0.56 eV (77%) too low, the 5 splittings on the surface 0.29 eV (31%) too low and the 3 recombinations 0.28 eV (22%) too high. In rev-vdW-DF2, 29 differences between them of over 0.2 eV (0.87 on average) were 58% off, and 86% had the right sign. So rev-vdW-DF2 missed our pass mark (0.2 eV and 25%, with differences under 50% off and 85% right in sign). RPBE met it. Trends between faces are barely tested. No measured case had a halogen, a precursor or a large ligand, or was on Mo or a silicide.", "In all 26 whole reactions that were checked against tabulated enthalpies (of metal halides, carbonyls and RuO₄), all four methods put the way from the gaseous precursor to the film too far uphill, by a mean 1.6 to 1.9 eV a molecule (47% to 57% of the mean size). Their spread doesn't show this error, and how it's shared among the steps is unknown.", "That check is of clean faces. Among spectators only two values were checked, water's binding among O on Ru and CO's barrier to burning among O on Rh (with 0.44 of a layer, against the measured 0.5), and the mean absolute error was 0.18 eV (20% of the mean size) in rev-vdW-DF2, 0.33 (37%) in r²SCAN+rVV10, 0.18 (21%) in optB88-vdW and 0.27 (30%) in RPBE. These are too few for a pass.", "A lower arrangement may exist. A fragment that is no step's reactant has seldom had such a start.", "Of 161 random states and tops on covered faces, a search twice as long from another seed found one lower by over 0.1 eV for 29 (18%), by 1.12 eV at most, and only a higher one for 25. It found one for 1 of the 2 that had none.", "In 14 random cases with no spin in the narrower cells, VASP's r²SCAN+rVV10 gave the saddles' heights over their two ends within 0.008 eV of this program's on average (1.0% of their mean size), and 0.04 eV at worst."], "outcome": "The top is a saddle that was converged on DFT's forces, with a negative curvature along its mode. DFT relaxations from its two sides gave the structures before and after it. Those could stop at 0.05 eV/Å, so either may be a shelf and no true minimum.", "top_above_the_reactants_eV": {"covered": {"rev-vdW-DF2": 0.19, "r²SCAN+rVV10": 0.23, "optB88-vdW": 0.19, "RPBE": 0.09, "range": "0.14 eV, 80% of their mean size (0.04 eV without RPBE)"}, "clean": {"rev-vdW-DF2": 0.62, "r²SCAN+rVV10": 0.58, "optB88-vdW": 0.64, "RPBE": 0.53}}, "top_above_the_free_molecule_eV": {"covered": {"rev-vdW-DF2": -2.58, "r²SCAN+rVV10": -3.29, "optB88-vdW": -2.52, "RPBE": 0.85, "range": "4.14 eV, 179% of their mean size (0.77 eV without RPBE)", "signs": "differ, but only by RPBE's"}, "clean": {"rev-vdW-DF2": -3.94, "r²SCAN+rVV10": -4.69, "optB88-vdW": -3.78, "RPBE": -1.67}}, "rise_of_the_top_from_the_clean_face_eV": {"rev-vdW-DF2": 1.36, "r²SCAN+rVV10": 1.41, "optB88-vdW": 1.26, "RPBE": 2.52, "range": "1.26 eV, 77% of their mean size (0.15 eV without RPBE)", "signs": "agree"}, "entrance": "PET-MAD pressed the molecule through the layer onto the slab and lifted it off in several ways, and DFT relaxed only the highest point of the lowest one or two, with the height of its centre held and springs that keep its bonds from stretching far, which can raise it. A point whose layer then moved by over 0.8 Å is passed over, so the easiest way in may be lower. It lay 5.2 Å from the slab, and at -0.19 eV against the free molecule in rev-vdW-DF2. So no clear barrier over the gas was seen, but the potential may hide one further in.", "rates": {"about": "By transition-state theory, at kT/h over the highest in free energy of the top and the two sides, with no tunnelling, diffusion or count of equivalent paths. Where two fragments meet, a constant is per site, and is to be multiplied by both coverages. The adsorbate's atoms vibrate harmonically on a rigid slab, with imaginary modes and those under 50 cm⁻¹ raised to that, which understates the entropy of what is loosely bound. They leave out the layer's own vibrations and the entropy of its arrangements. The products apart have no energy here, so no rise to them is counted.", "°C": [200, 300, 400], "forward": {"rev-vdW-DF2_zero_point_change_to_the_top_eV": -0.09, "rev-vdW-DF2_prefactor_over_the_top_at_300_°C_per_s": "9.1e+12", "log10_rate_constant_per_s": {"rev-vdW-DF2": [11.9, 12.1, 12.3], "r²SCAN+rVV10": [11.4, 11.8, 12.0], "optB88-vdW": [11.8, 12.1, 12.3], "RPBE": [12.8, 12.9, 13.0], "range": [1.4, 1.1, 1.0], "range_without_RPBE": [0.5, 0.3, 0.3]}}, "from_the_gas": {"about": "Of an ideal gas that is trapped at every collision, and then either leaves or takes this step, on 15 sites a nm². It assumes a free way to where the path begins, which may be a ready hole in the layer, so the real chance may be orders of magnitude lower.", "collisions_per_site_and_s_at_10_Pa": [4500.0, 4100.0, 3800.0], "log10_chance_per_collision_if_the_way_in_is_free": {"rev-vdW-DF2": [0.0, 0.0, 0.0], "r²SCAN+rVV10": [0.0, 0.0, 0.0], "optB88-vdW": [0.0, 0.0, 0.0], "RPBE": [-16.2, -14.7, -13.6], "range": [16.2, 14.7, 13.6], "range_without_RPBE": [0.0, 0.0, 0.0]}}}, "in_rev-vdW-DF2": {"apart": {"Ir(CH2CHCH2)(CO)3*": "Ir to 4 Ir; C to 1 Ir (×3); C to 2 Ir; H to 1 Ir"}, "along_the_path": {"before": {"eV_against_the_top_on_the_structures_mesh": -0.1, "parting_C5–H6_Å": 1.18, "bonded": "Ir to 3 Ir; C to 1 Ir (×3); C to 2 Ir; H to 1 Ir"}, "top": {"eV_against_the_top_on_the_structures_mesh": 0.0, "parting_C5–H6_Å": 1.49, "bonded": "Ir to 3 Ir; C to 1 Ir (×3); C to 2 Ir; H to 1 Ir"}, "after": {"eV_against_the_top_on_the_structures_mesh": -0.51, "parting_C5–H6_Å": 2.5, "bonded": "Ir to 3 Ir; C to 1 Ir (×3); C to 2 Ir; H to 2 Ir"}}, "at_the_top": {"bonds_to_the_slab_Å": {"Ir1–Ir(s)": [2.7, 2.73, 2.88], "C2–Ir(s)": [2.16], "C5–Ir(s)": [2.12, 2.25], "H6–Ir(s)": [1.65], "C10–Ir(s)": [2.0], "C12–Ir(s)": [2.03]}, "own_bonds_Å": {"C2–C5": 1.43, "Ir1–C7": 2.17, "C5–C7": 1.46, "Ir1–C10": 2.11, "C10–O11": 1.18, "Ir1–C12": 2.0, "C12–O13": 1.18, "Ir1–C14": 1.89, "C14–O15": 1.15}, "bader_charge_e": -0.19, "bader_charges_e": {"Ir1": 0.49, "C2": -0.09, "C5": -0.19, "C7": -0.1, "C10": 0.82, "O11": -1.08, "C12": 0.84, "O13": -1.09, "C14": 1.01, "O15": -1.06}, "work_function_eV": {"the_layer_alone": 6.36, "with_it": 6.1}, "wavenumbers_cm-1": "641i 53 66 74 82 89 127 167 183 222 259 262 281 346 389 391 415 426 433 459 474 482 489 525 555 572 634 778 794 946 977 1005 1054 1147 1282 1423 1434 1784 1795 1946 2038 2988 3013 3067 3106", "to_the_nearest_spectators_Å": ["H6–C(l) 2.53", "H6–O(l) 2.75", "O13–C(l) 2.75"], "structure_Å": "Ir1 0.00 0.00 1.74; C2 3.36 -0.01 1.60; H3 3.27 0.75 2.38; H4 4.38 -0.18 1.23; C5 2.48 -1.14 1.65; H6 3.34 -2.32 1.39; C7 1.48 -1.26 2.71; H8 1.05 -2.25 2.86; H9 1.81 -0.82 3.66; C10 -1.42 1.45 1.16; O11 -2.19 2.12 1.75; C12 -0.90 -1.69 1.14; O13 -1.59 -2.43 1.75; C14 -0.70 0.20 3.48; O15 -1.11 0.35 4.54; Ir(s) -0.04 -1.55 -0.69; Ir(s) -0.60 1.19 -0.65; Ir(s) 2.00 0.27 -0.05; Ir(s) 2.53 -2.44 -0.03; C(l) 3.29 -4.81 1.81; O(l) 5.98 -2.43 2.15; C(l) 0.16 -4.47 1.14"}}, "notes": ["In RPBE the reactant lies above the free molecule at this structure, so barriers and rates from that state mean little there."], "doubts": ["Some of these results are doubtful; see the notes after them."], "notes_on_the_results": {"doubts": ["In rev-vdW-DF2 3 of 7 starts of Ir(CH2CHCH2)(CO)3* didn't stay as they were. The lowest of those became Ir(CH2CHCH2)(CO)2* + CO*, 0.14 eV below the given state, which may be short-lived.", "On PET-MAD 8 of 56 starts of Ir(CH2CHCH2)(CO)3* broke up, so it may split where it reaches the slab, as most of those starts put it in a ready hole in the layer. Its state is only the lowest that stayed whole.", "In rev-vdW-DF2 2 of 6 starts of Ir(CH2CHCH2)(CO)3* on the clean face didn't stay as they were. The lowest of those became Ir(CH2CHCH2)(CO)* + 2 CO*, 1.50 eV below the given state, which may be short-lived.", "On PET-MAD 45 of 112 starts of Ir(CH2CHCH2)(CO)3* on the clean face broke up, so it may split as it lands. Its state is only the lowest that stayed whole."]}, "run_times": ["a search for a fragment's layers with the learned potential PET-MAD (196 atoms): 5,091 s on 16 vCPUs (AMD EPYC).", "anneals by molecular dynamics, and relaxations with a learned potential, and not DFT (148 atoms): 40 s on one shared H100.", "relaxations with a learned potential, and not DFT (148 atoms): 1 s on one shared H100.", "rev-vdW-DF2 relaxation of a slab in our DFT code, 4 runs (148 atoms): 504 to 1,521 s each on 16 vCPUs (AMD EPYC, Intel Xeon).", "rev-vdW-DF2 single point on a slab in our DFT code, with a search for lower electronic states, 4 runs (148 to 163 atoms): 121 to 2,264 s each on 16 vCPUs (AMD EPYC, Intel Xeon).", "a search for a fragment's poses with the learned potential PET-MAD (135 atoms): 3,996 s on 16 vCPUs (Intel Xeon).", "a search for a step's saddles with the learned potential PET-MAD, 2 runs (135 to 163 atoms): 1,280 to 2,088 s each on 16 vCPUs (AMD EPYC, Intel Xeon).", "a search for a fragment's poses among spectators with the learned potential PET-MAD (163 atoms): 1,888 s on 16 vCPUs (AMD EPYC).", "rev-vdW-DF2 search for a saddle and its ends in our DFT code, with the learned potential PET-MAD choosing the steps (163 atoms): 3,288 s on 16 vCPUs (Intel Xeon).", "r²SCAN+rVV10 single point on a slab in our DFT code, with a search for lower electronic states, 2 runs (148 to 163 atoms): 468 to 722 s each on 16 vCPUs (Intel Xeon).", "optB88-vdW single point on a slab in our DFT code, with a search for lower electronic states, 2 runs (148 to 163 atoms): 105 to 174 s each on 16 vCPUs (AMD EPYC).", "RPBE single point on a slab in our DFT code, with a search for lower electronic states, 2 runs (148 to 163 atoms): 102 to 199 s each on 16 vCPUs (Intel Xeon).", "rev-vdW-DF2 force constants of an adsorbate by finite differences in our DFT code, 3 runs (163 atoms): 1,438 to 4,264 s each on 16 vCPUs (AMD EPYC, Intel Xeon)."]}